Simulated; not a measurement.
{"formula": "(NH4)2TiF6", "space_group": "P-3m1", "property": "relaxed structure and formation energy", "method": {"name": "r²SCAN+rVV10", "program": "dft", "known_error": "On molecular and organic crystals with hydrogen in our tests, none with a Hubbard U, it put 14 formation energies 0.1 eV per atom below their measured enthalpies, and made volumes 5% too small, on average. Its competing phases and elements may have used any of our builds. Put on one zero, their energies agreed within 0.13 meV per atom in nine of ten, but about one magnetic run in fifty ended in another state."}, "notes": ["A learned potential took the relaxation's first steps, and DFT finished it. No distortion of lower symmetry was looked for, except any that an order of spins or orbitals brings, so the crystal may be unstable against one.", "The hull is built from a list of measured and predicted phases of these elements, in the same method. Most of those were relaxed by a learned potential and then loosely by DFT, which in a few left the potential's cell as it was.", "In our tests the cohesive energies of 22 transition metals missed by 0.4 eV per atom on average, and a compound carries its elements' errors in proportion.", "The formation energy leaves out zero-point energy, which matters with so much hydrogen, and in our tests those of compounds rich in N–H bonds lay 0.06 to 0.19 eV per atom below their measured enthalpies.", "The cohesive energy is relative to free atoms, and not to free molecules.", "A label such as H1 counts that element's sites, in the structure's order.", "In a crystal of molecules, the gap in r²SCAN+rVV10 was typically 35 to 45% narrower than by G₀W₀ in our tests."], "values": {"formation_energy_eV_per_atom": -1.814, "energy_above_hull_meV_per_atom": 15, "cohesive_energy_eV_per_atom": 4.08, "band_gap_eV": 5.48, "gap_is_direct": false, "least_direct_gap_eV": 5.51, "density_g_per_cm3": 2.43, "volume_Å3_per_atom": 7.95, "magnetic_order": "none", "dimensions_of_bonding": 0, "is_polar": false, "nearest_neighbours_Å": {"N–H": 1.02, "Ti–F": 1.88}, "neighbours": {"N": "4 H at 1.02 Å", "H1": "1 N at 1.02 Å, facing 3 F at 2.13 Å (N–H···F 124°)", "H2": "1 N at 1.02 Å, facing 2 F at 2.15 Å (N–H···F 126°)", "Ti": "6 F at 1.88 Å [TiF₆ octahedron]", "F": "1 Ti at 1.88 Å"}, "lowest_mixture_of_other_formulas": [{"formula": "NH4F", "space_group": "P-43m", "share_of_atoms": 0.706, "formation_energy_eV_per_atom": -0.962, "structure_is_from": "our own calculations"}, {"formula": "TiF4", "space_group": "P-42_1m", "share_of_atoms": 0.294, "formation_energy_eV_per_atom": -3.656, "structure_is_from": "our own calculations"}], "energy_above_that_mixture_meV_per_atom": -59}, "measured": ["Measured: volume 8.39 Å³/atom (diffraction)."], "structure": {"cell": {"a": 5.73, "c": 4.751}, "sites": [["N", "2d", "1/3", "2/3", 0.2452], ["H", "2d", "1/3", "2/3", 0.0296], ["H", "6i", 0.4308, 0.5692, 0.3122], ["Ti", "1a", 0, 0, 0], ["F", "6i", 0.1561, 0.8439, 0.7763]], "relaxed_in": "r²SCAN+rVV10", "before_relaxation": {"source": "a calculated one from the Materials Project", "space_group": "P-3m1", "cell": {"a": 5.737, "c": 4.76}, "sites": [["N", "2d", "1/3", "2/3", 0.243], ["H", "2d", "1/3", "2/3", 0.0277], ["H", "6i", 0.4307, 0.5693, 0.3099], ["Ti", "1a", 0, 0, 0], ["F", "6i", 0.1562, 0.8438, 0.7761]]}}, "notes_on_the_results": {"notes": ["The strongest bonds, judged by their lengths, form separate TiF₆ and NH₄ groups, and the shortest contact between those is H–F at 2.13 Å. Between atoms other than H it is N–F at 2.84 Å.", "The formation energy is relative to N₂ molecules, H₂ molecules, ω-Ti (lower in r²SCAN+rVV10 than its usual form) and F₂ molecules.", "The crystal lies 15 meV per atom above another structure of this formula, a measured one (COD 2107203) in space group P-3m1 too but with its atoms arranged differently. That structure has a formation energy of −1.829 eV per atom and 8.1 Å³ per atom, and is listed with 17 atoms in its primitive cell. On its own mesh of k-points, that structure's gap is 5.5 eV in r²SCAN+rVV10.", "The NH₄F in the mixture lies 11 meV per atom below a measured form, which is in space group P6_3mc (COD 2107259).", "No moments survive from a start with parallel spins.", "The band gap is indirect, from a point near k = (0, 0.14, 0.3) to L. The least direct gap lies at a point near k = (0, 0.43, 0.36). Here k is in the reciprocal axes of the conventional cell."]}, "run_times": {"relaxation_and_ground_state": ["The learned potential PET-MAD, first guess at the structure, which DFT may not use (17 atoms): 15 s on 4 vCPUs (Intel Xeon).", "r²SCAN+rVV10 single point (17 atoms, 80 k-points, spin-polarised): 10 s on 4 vCPUs (Intel Xeon).", "r²SCAN+rVV10 relaxation, 2 runs (17 atoms): 8 s (384 k-points, 2 steps) and 13 s (80 k-points, 9 steps) on 16 vCPUs (Intel Xeon).", "r²SCAN+rVV10 single point with band energies (17 atoms, 80 k-points, bands at 88 k-points): 7 s on 16 vCPUs (Intel Xeon).", "r²SCAN+rVV10 single point with band energies (17 atoms, 80 k-points, bands at 52 k-points): 11 s on 4 vCPUs (Intel Xeon).", "Together these used 9.9 vCPU-minutes."]}}